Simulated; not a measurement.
{"material": "Pt₅Ga₃ on ZnO(0001)", "family": "contacts to zinc oxide and gallium oxide", "design": {"semiconductor": "ZnO", "face": "(0001)", "contact": "Pt5Ga3"}, "name": "Pt₅Ga₃ on ZnO(0001)", "semiconductor": "ZnO", "semiconductor_face": "(0001)", "contact": "Pt5Ga3", "contact_structure": "relaxed from COD 1523253", "contact_space_group": "Cmmm", "spin": "none, so any magnetic order is left out", "terminating_element": null, "segregated_element": null, "method": "Periodic cells of alternating semiconductor and contact, each with two interfaces and its own orientation of the contact, which takes the strain. The learned potential PET-MAD chose each cell's endings and arrangement. Our DFT code then relaxed all but the semiconductor's middle in r²SCAN (PAW, 480 eV). A barrier joins r²SCAN's Fermi level to the bulk's HSE06 band edges through the electrostatic potential in that middle, with spin–orbit coupling in the valence edge. It is the named face's, and the interface energy is the mean of that face's and the opposite one's. The interface energy is against the bulk semiconductor and the strained contact, whose strain energy is the learned potential's, at the chemical potentials given, which are in the middle of any range that is left free, and against the pure element for any added atoms. That with no reservoir has each cell at the potentials that favour it least, of those that the two crystals allow. A relaxation has settled once its forces are under 0.12 eV/Å and the next step promises under 0.03 eV, or once they are under 0.35 eV/Å and two steps have gained under 0.03 eV.", "check_against_measurements": {"summary": "This method failed its comparison with measurements on such contacts. Against published electron barriers of 28 contacts on ZnO and β-Ga₂O₃, it was 0.57 eV off (root mean square), and 0.28 eV too low on average. The difference between two contacts was 0.75 eV off, which is worse than the 0.25 eV of predicting none, as it makes barriers vary with the metal far more than measured ones do. Compounds and interface energies are unchecked. That comparison came before the search was made to favour stoichiometric faces, and a rerun of most of its cases was still worse than predicting none. The calculated gaps of ZnO and β-Ga₂O₃ are only 2.50 and 4.19 eV, against a measured 3.35 (as quoted in Allen's thesis, University of Canterbury, 2008) and 4.88 (as quoted by Mock et al., Physical Review B 96, 245205, 2017), so hole barriers are probably too low. So these values are this method's, and aren't known to be a real contact's.", "properties": {}}, "notes": ["with one cell, the barrier is that of the arrangement found, and another search could give a different one", "on this polar face the barrier is rough, as the potential's slope in the semiconductor's middle is followed in a straight line to the face", "every interface is clean and at 0 K; the search lets the outer 3 to 4 Å of each crystal mix, which for a reactive metal can take up most or all of the contact, as that may be only 11 Å thick", "the search is short and can miss the lowest arrangement, and the barriers have no image lowering or band bending", "the k-mesh is shifted to leave out the zone's centre, so states at a band's very edge aren't sampled; a negative barrier means that the Fermi level lies in the band, and its size is rough", "VASP supplied the band edges' small steps from the k-mesh to the true extrema, and the spin–orbit shift", "in choosing the cells, any more or less O than a stoichiometric face has was priced at whichever end of the semiconductor's range of chemical potentials favours it least", "the search could add or remove outer atoms, so the element that meets the contact needn't be the one that usually ends this face"], "caution": "Some of these results are doubtful; see the notes after them.", "electron_barrier_eV": 0.15, "hole_barrier_eV": 2.35, "hse06_band_gap_eV": 2.5, "interface_energy_J_per_m2": 0.95, "interface_energy_with_no_reservoir_J_per_m2": 1.33, "values_are": "means over the cells", "cells_without_a_result": 0, "barrier_standard_error_eV": 0.27, "barrier_standard_error_is": "from the 0.27 eV by which such a contact's cells usually scatter", "chemical_potentials_against_the_elements_eV": {"Zn": -1.64, "O": -1.64, "Pt": -0.47, "Ga": -0.78}, "cells": [{"contact_face": "(111)", "contact_strains_percent": [3.4, -5.2], "area_angstrom2": 36.3, "formula": "Ga13O36Pt18Zn36", "electron_barrier_eV": 0.15, "hole_barrier_eV": 2.35, "interface_energy_J_per_m2": 0.95, "rough_electron_barrier_at_the_opposite_face_eV": 0.29, "k_mesh": [6, 4, 1], "largest_force_eV_per_angstrom": 0.097, "relaxation_settled": true, "thickest_mixed_layer_angstrom": 0.0, "contact_atoms": 31, "contact_atoms_over_3.6_angstrom_from_the_semiconductors": 21, "structure_from_the_learned_potential": {"lattice_angstrom": [[0.0, 5.61, 0.0], [-6.478, 0.0, 0.0], [2.615, -0.128, 37.03]], "species": ["Pt", "Pt", "Pt", "Pt", "Ga", "Ga", "Ga", "O", "O", "O", "O", "Zn", "Zn", "Zn", "Zn", "O", "O", "O", "O", "Zn", "Zn", "Zn", "Zn", "O", "O", "O", "O", "Zn", "Zn", "Zn", "Zn", "O", "O", "O", "O", "Zn", "Zn", "Zn", "Zn", "O", "O", "O", "O", "Zn", "Zn", "Zn", "Zn", "O", "O", "O", "O", "Zn", "Zn", "Zn", "Zn", "O", "O", "O", "O", "Zn", "Zn", "Zn", "Zn", "O", "O", "Zn", "O", "O", "Zn", "Zn", "Zn", "O", "Zn", "O", "O", "Zn", "O", "Zn", "Zn", "Ga", "Pt", "Pt", "Pt", "Ga", "Pt", "Ga", "Ga", "Pt", "Pt", "Pt", "Pt", "Ga", "Pt", "Ga", "Ga", "Pt", "Pt", "Pt", "Pt", "Ga", "Pt", "Ga", "Ga"], "cartesian_positions_angstrom": [[-3.703, 4.172, -14.195], [-3.926, 1.366, -14.202], [-0.35, 4.364, -13.59], [-0.288, 1.427, -13.61], [-2.096, 2.827, -12.718], [-2.378, 0.088, -12.706], [-5.089, 2.891, -12.591], [-3.07, 5.621, -10.867], [-1.776, 2.81, -10.802], [-4.891, 2.831, -10.718], [-6.438, 5.588, -10.63], [-0.099, 1.83, -10.187], [-4.78, 4.764, -10.171], [-3.312, 1.811, -10.058], [-1.515, 4.64, -10.047], [-0.027, 1.894, -8.196], [-4.812, 4.684, -8.185], [-3.262, 1.854, -8.129], [-1.615, 4.659, -8.102], [-6.444, 0.014, -7.553], [-4.893, 2.823, -7.528], [-1.632, 2.787, -7.482], [-3.226, 5.594, -7.466], [-3.236, 0.002, -5.512], [-4.866, 2.809, -5.557], [0.009, 0.004, -5.568], [-1.623, 2.802, -5.523], [-4.864, 4.673, -4.899], [0.001, 1.863, -4.901], [-1.603, 4.679, -4.902], [-3.252, 1.877, -4.896], [-4.858, 4.675, -2.929], [0.0, 1.87, -2.929], [-1.619, 4.675, -2.929], [-3.239, 1.87, -2.929], [-3.239, 0.0, -2.296], [-4.858, 2.805, -2.296], [0.0, 0.0, -2.296], [-1.619, 2.805, -2.296], [-3.239, 0.0, -0.316], [-4.858, 2.805, -0.316], [0.0, 0.0, -0.316], [-1.619, 2.805, -0.316], [-4.858, 4.675, 0.316], [0.0, 1.87, 0.316], [-1.619, 4.675, 0.316], [-3.239, 1.87, 0.316], [-4.858, 4.675, 2.296], [0.0, 1.87, 2.296], [-1.619, 4.675, 2.296], [-3.239, 1.87, 2.296], [-3.239, 0.0, 2.929], [-4.858, 2.805, 2.929], [0.0, 0.0, 2.929], [-1.619, 2.805, 2.929], [-3.249, 0.008, 4.911], [-4.843, 2.809, 4.907], [0.004, -0.009, 4.923], [-1.629, 2.804, 4.921], [-4.848, 4.665, 5.54], [0.011, 1.879, 5.487], [-1.636, 4.681, 5.513], [-3.246, 1.863, 5.547], [-6.443, 1.898, 7.47], [-4.836, 4.645, 7.54], [-3.265, 0.0, 8.198], [-1.661, 4.701, 7.51], [-3.252, 1.846, 7.546], [-1.606, 2.802, 8.031], [-6.476, 0.015, 8.0], [-4.852, 2.788, 8.2], [-1.552, 2.843, 9.992], [-3.09, 2.079, 10.894], [-6.473, 0.046, 9.951], [-4.825, 2.762, 10.225], [-1.507, 4.691, 10.665], [-3.317, 5.638, 10.283], [-0.016, 1.823, 10.829], [-5.135, 4.588, 10.848], [-3.318, -0.108, 12.332], [-1.502, 3.964, 13.116], [-1.316, 1.237, 12.976], [-5.48, 5.056, 13.403], [-5.841, 2.527, 13.771], [-3.718, 1.388, 14.358], [-3.582, 3.89, 14.542], [-1.144, 5.568, 15.21], [-1.616, 2.605, 15.676], [-5.624, 1.182, 16.241], [-5.714, 3.993, 16.162], [-3.239, 5.196, 16.67], [-3.627, 2.401, 17.217], [-1.263, 1.06, 17.966], [-1.33, 4.011, 17.799], [-5.421, 5.578, 18.538], [-5.795, 2.804, 18.744], [-3.446, 1.302, 19.547], [-3.5, 4.088, 19.438], [-0.916, 4.872, 20.157], [-1.394, 2.361, 20.498], [-5.641, 1.162, 21.102], [-5.32, 3.646, 21.253], [-3.015, 5.456, 21.582]]}, "structure_relaxed_in_r2scan": {"lattice_angstrom": [[0.0, 5.61, 0.0], [-6.478, 0.0, 0.0], [2.524, -0.285, 37.043]], "species": ["Pt", "Pt", "Pt", "Pt", "Ga", "Ga", "Ga", "O", "O", "O", "O", "Zn", "Zn", "Zn", "Zn", "O", "O", "O", "O", "Zn", "Zn", "Zn", "Zn", "O", "O", "O", "O", "Zn", "Zn", "Zn", "Zn", "O", "O", "O", "O", "Zn", "Zn", "Zn", "Zn", "O", "O", "O", "O", "Zn", "Zn", "Zn", "Zn", "O", "O", "O", "O", "Zn", "Zn", "Zn", "Zn", "O", "O", "O", "O", "Zn", "Zn", "Zn", "Zn", "O", "O", "Zn", "O", "O", "Zn", "Zn", "Zn", "O", "Zn", "O", "O", "Zn", "O", "Zn", "Zn", "Ga", "Pt", "Pt", "Pt", "Ga", "Pt", "Ga", "Ga", "Pt", "Pt", "Pt", "Pt", "Ga", "Pt", "Ga", "Ga", "Pt", "Pt", "Pt", "Pt", "Ga", "Pt", "Ga", "Ga"], "cartesian_positions_angstrom": [[-3.696, 4.192, -14.113], [-3.827, 1.351, -14.233], [-0.298, 4.347, -13.584], [-0.333, 1.386, -13.559], [-2.075, 2.85, -12.723], [-2.366, 0.072, -12.649], [-5.063, 2.785, -12.627], [-3.081, 5.626, -10.822], [-1.795, 2.818, -10.782], [-4.908, 2.812, -10.739], [-6.444, 5.585, -10.519], [-0.123, 1.838, -10.201], [-4.779, 4.745, -10.2], [-3.33, 1.822, -10.045], [-1.528, 4.63, -10.02], [-0.035, 1.905, -8.184], [-4.803, 4.675, -8.18], [-3.27, 1.854, -8.11], [-1.621, 4.655, -8.066], [-6.436, 0.015, -7.593], [-4.902, 2.825, -7.529], [-1.638, 2.783, -7.476], [-3.232, 5.594, -7.466], [-3.237, 0.0, -5.5], [-4.87, 2.808, -5.546], [0.012, 0.003, -5.58], [-1.625, 2.799, -5.507], [-4.867, 4.675, -4.91], [-0.0, 1.856, -4.911], [-1.597, 4.682, -4.916], [-3.256, 1.877, -4.903], [-4.858, 4.675, -2.929], [0.0, 1.87, -2.929], [-1.619, 4.675, -2.929], [-3.239, 1.87, -2.929], [-3.239, 0.0, -2.296], [-4.858, 2.805, -2.296], [0.0, 0.0, -2.296], [-1.619, 2.805, -2.296], [-3.239, 0.0, -0.316], [-4.858, 2.805, -0.316], [0.0, 0.0, -0.316], [-1.619, 2.805, -0.316], [-4.858, 4.675, 0.316], [0.0, 1.87, 0.316], [-1.619, 4.675, 0.316], [-3.239, 1.87, 0.316], [-4.858, 4.675, 2.296], [0.0, 1.87, 2.296], [-1.619, 4.675, 2.296], [-3.239, 1.87, 2.296], [-3.239, 0.0, 2.929], [-4.858, 2.805, 2.929], [0.0, 0.0, 2.929], [-1.619, 2.805, 2.929], [-3.238, 0.004, 4.896], [-4.826, 2.81, 4.893], [0.024, -0.013, 4.91], [-1.614, 2.8, 4.908], [-4.829, 4.662, 5.563], [0.031, 1.877, 5.494], [-1.622, 4.684, 5.515], [-3.233, 1.858, 5.559], [-6.405, 1.897, 7.456], [-4.803, 4.64, 7.544], [-3.227, -0.004, 8.243], [-1.633, 4.709, 7.486], [-3.221, 1.84, 7.536], [-1.574, 2.808, 8.035], [-6.45, 0.014, 8.02], [-4.817, 2.777, 8.23], [-1.48, 2.87, 9.966], [-3.002, 2.093, 10.91], [-6.431, 0.055, 9.962], [-4.766, 2.752, 10.242], [-1.443, 4.691, 10.738], [-3.252, 5.62, 10.279], [0.02, 1.837, 10.856], [-5.067, 4.597, 10.819], [-3.322, -0.088, 12.388], [-1.546, 3.956, 13.176], [-1.377, 1.303, 12.946], [-5.522, 5.036, 13.37], [-5.871, 2.486, 13.816], [-3.75, 1.342, 14.456], [-3.643, 3.868, 14.596], [-1.214, 5.63, 15.189], [-1.662, 2.61, 15.741], [-5.671, 1.251, 16.304], [-5.836, 4.065, 16.119], [-3.313, 5.175, 16.724], [-3.67, 2.411, 17.278], [-1.282, 1.027, 18.022], [-1.373, 4.047, 17.861], [-5.437, 5.561, 18.548], [-5.851, 2.848, 18.737], [-3.446, 1.315, 19.588], [-3.534, 4.084, 19.444], [-0.981, 4.815, 20.28], [-1.414, 2.33, 20.565], [-5.677, 1.12, 21.022], [-5.339, 3.597, 21.246], [-3.125, 5.415, 21.606]]}}], "notes_on_the_results": {"notes": ["at electron barriers under 0.37 eV the Fermi level is inside r²SCAN's own conduction band, whose electrons may hold the barrier up", "the search could add or remove atoms at the chemical potentials given, as if from a reservoir, and the interface energy includes what that gained; had the two crystals been their only source, with pure elements left over, the same cells would give 1.33 J/m², or less if those elements reacted in turn"]}, "run_times": ["structure search with the learned potential PET-MAD (103 atoms): 534 s on 16 vCPUs (AMD EPYC).", "r²SCAN relaxation in our DFT code (103 atoms): 383 s on 16 vCPUs (Intel Xeon).", "r²SCAN single point in our DFT code (103 atoms): 779 s on 16 vCPUs (Intel Xeon)."]}